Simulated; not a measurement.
{"material": "amorphous SiO₂/largely crystalline HfO₂ with an oxide layer of 75% Na and 25% Li", "family": "dipole layers between amorphous silica and largely crystalline hafnia", "design": {"dopant": "Li", "codopant": "Na", "share": 75}, "added_cations_1e14_per_cm2": {"Li": 1.81, "Na": 5.44}, "method": "Learned potentials made this structure. NEP89 quenched the two films, and PET-MAD relaxed them, and then, with every mass set to 25 u, melted the middle of the stack at 5000 K, held it at 3200 K for 4.5 ps, cooled it to 1400 K in 9 ps and then to 100 K, and relaxed it. r²SCAN at 500 eV (PAW, Γ point, dipole correction) then relaxed it for up to 12 steps, towards 0.12 eV/Å. Atoms tagged 0 stayed where the potentials put them, and those tagged 2 moved as one body. The undoped stacks' and crystalline oxides' values were calculated beforehand in the DFT code, with the same PAW files. A threshold shift is the vacuum step of a blank, which is the same stack with a layer of HfO₂, less this stack's.", "check_against_measurements": "This method missed its check: for six elements, differences between mean shifts were 0.32 V off, where 0.25 was allowed and predicting no change gives 0.44. That supports a large change's direction, and not its size. The other quantities are unchecked. No measured shift was compared for Li. No measured shift was compared for Na.", "limits": "There is no silicon channel, gate metal or fixed charge, and the layer was put at the interface by hand. The potentials have no explicit long-range electrostatics. PET-MAD's energies favour large dipoles more than r²SCAN's do, so it probably exaggerates differences between layers. The slab's free faces can set its gap. The melt's height is fixed by an assumed volume for each oxide, which the added thickness mostly repeats.", "note": "This is one small glass. Its step scatters from glass to glass by 0.6 to 1.2 V, depending on the layer, so only the mean of many is a prediction. A state's shares are as the DFT code divides it among the atoms, and another division would give other shares.", "zero_of_the_shifts": "The blank only adds HfO₂ to HfO₂, which should shift nothing, yet its vacuum step lies 0.26 ± 0.05 V from that of the stack with no layer, for an unknown cause. So the zero of these shifts is unsure by about that much, and those from the blank were mostly more negative than the measured ones.", "threshold_shift_of_all_cells_V": {"mean": -1.454, "standard_error": 0.088, "cells": 125, "mean_from_the_stack_with_no_layer": -1.189}, "r2SCAN": {"vacuum_step_hafnia_less_silica_eV": -0.789, "slab_gap_eV": 4.163, "highest_filled_state_shares": {"O": 0.94, "Si": 0.05, "Hf": 0.0, "Na": 0.01, "Li": 0.0}, "lowest_empty_state_shares": {"O": 0.42, "Si": 0.01, "Hf": 0.57, "Na": 0.01, "Li": 0.0}, "threshold_shift_V": -0.58, "largest_force_left_eV_per_angstrom": 0.626, "dopants": {"Li": {"effective_coordination_number": 2.5, "oxygen_bond_angstrom": 1.948, "share_of_its_oxygens_on_Si": 0.83, "share_of_its_oxygens_on_Hf": 0.33}, "Na": {"effective_coordination_number": 3.76, "oxygen_bond_angstrom": 2.37, "share_of_its_oxygens_on_Si": 0.76, "share_of_its_oxygens_on_Hf": 0.38}}, "Si_O_Si_bridges": 43, "oxygens_on_one_Si": 10, "O_O_bonds": 0}, "structure_from_the_learned_potentials": {"cell_angstrom": [10.5, 10.5, 28.0], "elements": "O O Si O O O O Si Si O O Si O O O Si O O Si Si Si O O Si O O O Si O O Si Si O O O O O Si Si O O O Si Si O O Si O O Si O O O O O O O O O Si O Si Si O O O O Si Si O O Si Hf O O O Hf Hf O O O Hf O Hf O Hf Hf O O Hf Hf O O O O Hf O O O O Hf Hf O Hf Hf O O O O O O O O O Hf Hf Hf Hf O O O O O Hf O O Hf O O O O Hf O O O Hf Hf O O O Hf O O O O Na Na Na Li Na Na Na O Li O O", "tags": "100010111010110001101101111100110011101101010001000101011110010100001000112212121111212222222122211212122112112211121222122111111112122211221221111111111111", "positions_angstrom": [[9.762, 3.178, 9.925], [0.514, 7.755, 8.047], [7.578, 5.099, 6.086], [5.448, 2.96, 7.44], [9.369, 0.895, 11.28], [6.96, 9.418, 5.869], [1.22, 2.612, 14.098], [9.041, 4.584, 10.511], [2.034, 10.427, 10.038], [1.35, 4.02, 5.501], [10.028, 9.248, 12.8], [0.034, 3.964, 6.486], [1.123, 1.262, 9.918], [2.056, 9.047, 13.581], [3.249, 5.728, 5.732], [6.077, 6.374, 8.34], [7.47, 6.648, 5.512], [9.645, 5.886, 9.614], [10.054, 1.606, 9.987], [3.808, 7.034, 6.496], [5.938, 4.711, 10.459], [9.152, 4.811, 12.046], [5.039, 7.69, 5.667], [6.85, 0.157, 14.402], [1.81, 4.644, 12.285], [5.41, 9.805, 10.44], [7.41, 4.076, 10.194], [4.788, 6.506, 12.445], [6.71, 7.757, 7.773], [0.316, 5.029, 7.677], [4.659, 0.804, 10.145], [1.035, 8.719, 12.415], [4.504, 6.445, 7.87], [2.979, 3.756, 7.573], [8.287, 0.516, 13.632], [1.262, 9.304, 10.909], [3.646, 3.659, 13.994], [4.164, 3.02, 8.397], [2.017, 3.944, 13.797], [7.677, 9.396, 11.629], [4.05, 3.232, 5.249], [1.716, 6.017, 9.811], [5.555, 2.891, 5.834], [8.877, 10.262, 12.316], [9.461, 0.794, 8.68], [3.743, 1.508, 8.805], [9.966, 0.881, 7.15], [3.285, 0.387, 10.962], [0.534, 10.145, 6.838], [2.902, 4.169, 5.982], [2.411, 9.718, 8.577], [6.12, 6.259, 9.916], [6.595, 4.036, 5.322], [5.532, 5.068, 12.018], [0.008, 2.388, 6.874], [5.663, 1.865, 10.738], [5.659, 7.852, 12.235], [3.453, 6.625, 11.542], [0.945, 7.082, 12.202], [0.559, 6.25, 8.688], [9.084, 4.483, 5.92], [6.042, 9.371, 11.872], [1.488, 8.949, 7.491], [4.704, 4.036, 9.612], [8.576, 0.774, 6.34], [6.12, 1.372, 5.658], [6.996, 5.216, 7.621], [7.029, 0.372, 6.595], [1.951, 6.028, 11.434], [2.605, 8.134, 6.606], [6.599, 0.377, 8.219], [6.583, 7.89, 6.148], [4.163, 7.128, 18.548], [8.233, 9.004, 19.017], [6.506, 5.521, 22.743], [1.588, 0.273, 20.937], [1.615, 2.083, 17.401], [2.698, 9.02, 21.219], [6.978, 9.281, 15.202], [9.364, 3.771, 20.738], [0.59, 7.167, 16.939], [4.194, 3.821, 18.686], [8.368, 0.298, 17.026], [7.003, 5.656, 17.478], [4.064, 2.023, 22.707], [4.048, 5.06, 15.405], [0.112, 0.27, 22.324], [4.118, 0.274, 20.743], [9.313, 2.023, 22.698], [2.701, 2.023, 21.228], [7.948, 5.52, 21.215], [9.311, 5.526, 22.694], [6.508, 9.016, 22.744], [0.267, 2.068, 18.957], [1.255, 2.021, 22.751], [5.363, 0.267, 22.328], [4.115, 3.77, 20.744], [5.436, 5.39, 18.783], [3.335, 6.571, 16.732], [6.834, 3.768, 20.936], [9.522, 3.75, 18.62], [5.362, 7.268, 22.321], [1.809, 5.195, 14.917], [5.362, 3.769, 22.329], [7.95, 2.02, 21.221], [3.089, 3.819, 16.972], [0.405, 0.657, 16.851], [1.585, 3.771, 20.938], [8.184, 5.46, 19.112], [5.917, 10.408, 17.762], [9.362, 7.27, 20.732], [6.834, 0.269, 20.934], [8.35, 7.171, 17.038], [0.183, 5.484, 18.812], [7.052, 1.84, 17.278], [0.11, 3.771, 22.327], [7.241, 8.985, 17.179], [2.698, 5.522, 21.221], [1.254, 5.523, 22.745], [9.366, 0.274, 20.736], [5.398, 2.299, 18.315], [4.112, 7.268, 20.737], [6.507, 2.017, 22.747], [4.17, 0.395, 18.52], [8.191, 1.962, 19.059], [2.836, 5.532, 19.042], [9.732, 0.278, 18.582], [2.928, 2.092, 19.104], [0.394, 3.725, 16.989], [4.35, 6.477, 13.995], [3.398, 8.994, 18.894], [0.11, 7.27, 22.319], [0.28, 9.091, 18.778], [1.581, 7.271, 20.927], [4.065, 9.019, 22.694], [7.948, 9.02, 21.213], [1.503, 5.473, 17.218], [6.51, 1.477, 15.272], [6.832, 7.27, 20.926], [1.256, 9.018, 22.744], [9.79, 7.362, 18.563], [9.314, 9.021, 22.689], [4.063, 5.523, 22.699], [8.002, 3.712, 17.169], [5.826, 4.785, 16.096], [7.589, 9.253, 9.281], [9.879, 1.689, 14.969], [2.607, 0.75, 13.903], [6.896, 2.019, 9.231], [1.664, 9.213, 16.966], [10.004, 5.908, 13.636], [5.539, 2.741, 12.931], [5.779, 10.403, 13.137], [2.744, 7.523, 14.404], [3.082, 0.672, 16.932], [5.85, 7.537, 17.56]]}, "structure_after_r2SCAN": {"cell_angstrom": [10.5, 10.5, 28.0], "elements": "O O Si O O O O Si Si O O Si O O O Si O O Si Si Si O O Si O O O Si O O Si Si O O O O O Si Si O O O Si Si O O Si O O Si O O O O O O O O O Si O Si Si O O O O Si Si O O Si Hf O O O Hf Hf O O O Hf O Hf O Hf Hf O O Hf Hf O O O O Hf O O O O Hf Hf O Hf Hf O O O O O O O O O Hf Hf Hf Hf O O O O O Hf O O Hf O O O O Hf O O O Hf Hf O O O Hf O O O O Na Na Na Li Na Na Na O Li O O", "tags": "100010111010110001101101111100110011101101010001000101011110010100001000112212121111212222222122211212122112112211121222122111111112122211221221111111111111", "positions_angstrom": [[9.847, 3.098, 9.998], [0.514, 7.755, 8.047], [7.578, 5.099, 6.086], [5.448, 2.96, 7.44], [9.422, 0.713, 11.248], [6.96, 9.418, 5.869], [1.01, 2.26, 13.421], [9.114, 4.498, 10.562], [2.104, 10.365, 10.07], [1.35, 4.02, 5.501], [10.009, 8.994, 12.705], [0.034, 3.964, 6.486], [1.167, 1.176, 9.949], [2.043, 8.822, 13.639], [3.249, 5.728, 5.732], [6.077, 6.374, 8.34], [7.47, 6.648, 5.512], [9.74, 5.82, 9.697], [10.106, 1.522, 10.022], [3.808, 7.034, 6.496], [6.036, 4.622, 10.403], [9.157, 4.692, 12.106], [5.039, 7.69, 5.667], [6.66, -0.014, 14.028], [1.717, 4.397, 11.741], [5.41, 9.62, 10.141], [7.509, 4.009, 10.123], [4.876, 6.335, 12.348], [6.71, 7.757, 7.773], [0.316, 5.029, 7.677], [4.741, 0.693, 9.991], [1.08, 8.535, 12.394], [4.504, 6.445, 7.87], [2.979, 3.756, 7.573], [8.194, 0.287, 13.465], [1.375, 9.217, 10.939], [3.419, 3.366, 13.495], [4.164, 3.02, 8.397], [1.787, 3.606, 13.191], [7.692, 9.217, 11.402], [4.05, 3.232, 5.249], [1.852, 6.094, 9.627], [5.555, 2.891, 5.834], [8.878, 10.034, 12.203], [9.461, 0.794, 8.68], [3.743, 1.508, 8.805], [9.966, 0.881, 7.15], [3.408, 0.306, 10.912], [0.534, 10.145, 6.838], [2.902, 4.169, 5.982], [2.411, 9.718, 8.577], [6.171, 6.188, 9.9], [6.595, 4.036, 5.322], [5.668, 4.925, 11.974], [0.008, 2.388, 6.874], [5.778, 1.723, 10.582], [5.655, 7.723, 12.086], [3.528, 6.387, 11.477], [1.023, 6.916, 12.075], [0.559, 6.25, 8.688], [9.084, 4.483, 5.92], [6.038, 9.196, 11.57], [1.488, 8.949, 7.491], [4.75, 3.989, 9.615], [8.576, 0.774, 6.34], [6.12, 1.372, 5.658], [6.996, 5.216, 7.621], [7.029, 0.372, 6.595], [2.006, 5.908, 11.237], [2.605, 8.134, 6.606], [6.599, 0.377, 8.219], [6.583, 7.89, 6.148], [3.753, 6.877, 18.003], [7.855, 8.713, 18.441], [6.166, 5.258, 22.139], [1.246, 0.01, 20.333], [1.243, 1.833, 16.849], [2.358, 8.757, 20.615], [6.613, 9.038, 14.705], [9.023, 3.508, 20.135], [0.067, 6.766, 16.206], [3.946, 3.591, 18.022], [7.921, 0.046, 16.518], [6.553, 5.385, 17.054], [3.723, 1.76, 22.104], [3.61, 4.749, 14.966], [-0.229, 0.007, 21.721], [3.776, 0.011, 20.139], [8.972, 1.76, 22.095], [2.36, 1.76, 20.624], [7.607, 5.257, 20.612], [8.97, 5.263, 22.091], [6.167, 8.753, 22.14], [-0.08, 1.81, 18.398], [0.914, 1.758, 22.148], [5.022, 0.004, 21.724], [3.774, 3.507, 20.14], [5.096, 5.245, 18.469], [2.896, 6.33, 16.168], [6.493, 3.506, 20.333], [9.154, 3.471, 18.025], [5.021, 7.005, 21.718], [1.522, 4.805, 14.35], [5.021, 3.506, 21.725], [7.609, 1.757, 20.617], [2.588, 3.524, 16.453], [-0.011, 0.45, 16.256], [1.244, 3.508, 20.334], [7.836, 5.212, 18.52], [5.451, 10.103, 17.137], [9.021, 7.007, 20.128], [6.494, 0.006, 20.33], [7.883, 6.876, 16.483], [-0.177, 5.22, 18.256], [6.644, 1.616, 16.798], [-0.231, 3.508, 21.723], [6.813, 8.708, 16.661], [2.357, 5.26, 20.618], [0.913, 5.26, 22.142], [9.025, 0.012, 20.133], [5.068, 1.938, 17.979], [3.772, 7.005, 20.134], [6.166, 1.754, 22.144], [3.746, 0.126, 17.94], [7.867, 1.735, 18.475], [2.486, 5.255, 18.446], [9.376, 0.012, 17.964], [2.58, 1.855, 18.503], [-0.047, 3.453, 16.374], [4.477, 6.258, 13.907], [2.993, 8.734, 18.346], [-0.232, 7.007, 21.715], [-0.124, 8.785, 18.015], [1.24, 7.008, 20.323], [3.724, 8.756, 22.09], [7.607, 8.757, 20.61], [1.092, 5.183, 16.686], [6.183, 1.324, 14.788], [6.491, 7.007, 20.322], [0.915, 8.755, 22.14], [9.375, 7.073, 17.933], [8.973, 8.758, 22.085], [3.722, 5.26, 22.095], [7.601, 3.481, 16.606], [5.071, 4.122, 16.188], [7.784, 9.272, 9.121], [9.512, 2.087, 14.364], [2.611, 0.609, 13.849], [6.994, 2.003, 9.176], [0.94, 8.939, 15.877], [10.008, 5.949, 13.662], [5.392, 2.456, 12.68], [5.685, 10.317, 12.706], [3.326, 7.707, 14.488], [2.706, 0.454, 16.298], [5.393, 7.244, 16.915]]}, "run_times": ["melt and quench of 2 cells with the learned potential PET-MAD, 64 runs (156 atoms): 2,071 to 7,393 s each on 4 vCPUs (AMD EPYC, Intel Xeon).", "r²SCAN relaxation, 126 runs (156 atoms): 105 to 1,042 s each on 16 vCPUs (AMD EPYC, Intel Xeon).", "HSE06 single point, 4 runs (156 atoms): 309 to 415 s each on 16 vCPUs (AMD EPYC)."]}